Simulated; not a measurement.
{"series": "Ions by the loss of NH2 from MH3(NH2), in the gas", "what_changes": "the central atom, M", "about": "These values are gathered from the members' own records, and the series may have further members that aren't given here. A pair of members is compared in the methods that have both. The methods disagree on it if two put it in opposite orders, each by more than any stated margin, and it's otherwise too close to tell if one is within that margin. Signs are counted likewise. A percentage is null where the mean size is within the margin. Agreement between methods doesn't show that they're right.", "quantities": [{"quantity": "the threshold at 0 K of dissociative attachment, with the electron on what is lost, in eV", "methods_and_checks": ["A threshold is the least energy that an electron has to bring for the parts at rest, with no barrier or resonance calculated, and a negative one means that the step gives out energy. Single points in PySCF, in a triple-zeta basis with diffuse functions (quadruple zeta for CCSD(T)), on ωB97X-D3(BJ) structures, with a shared spin–orbit shift and, unless the value is vertical, zero-point energy. A member may never have been made. Each ion has the lowest form that any start reached. Other isomers weren't searched for, and may lie lower. Thresholds of attachment aren't checked against measurements."], "members": [{"member": "e⁻ + SiH3(NH2) → SiH3 + NH2⁻", "ωB97M-V": 3.73, "PBE0-D3(BJ)": 3.63, "r²SCAN-D4": 3.52, "B2GP-PLYP-D3(BJ)": 3.66, "CCSD(T)": 3.61}, {"member": "e⁻ + GeH3(NH2) → GeH3 + NH2⁻", "ωB97M-V": 2.85, "PBE0-D3(BJ)": 2.89, "r²SCAN-D4": 2.78, "B2GP-PLYP-D3(BJ)": 2.89, "CCSD(T)": 2.84}, {"member": "e⁻ + SnH3(NH2) → SnH3 + NH2⁻", "ωB97M-V": 2.45, "PBE0-D3(BJ)": 2.48, "r²SCAN-D4": 2.37, "B2GP-PLYP-D3(BJ)": 2.46, "CCSD(T)": 2.43}], "agreement": {"margin": 0.05, "all methods": {"on_each_member's_sign": {"agree": 3, "disagree": 0}, "on_each_pair's_order": {"agree": 3, "disagree": 0}}, "PBE0-D3(BJ) against ωB97M-V": {"on_each_member's_sign": {"agree": 3, "disagree": 0}, "on_each_pair's_order": {"agree": 3, "disagree": 0}, "mean_difference": -0.01, "mean_absolute_difference_as_percent_of_the_mean_size": 1.9, "mean_absolute_difference_in_changes_between_members_as_percent_of_their_mean_size": 10.9}, "r²SCAN-D4 against ωB97M-V": {"on_each_member's_sign": {"agree": 3, "disagree": 0}, "on_each_pair's_order": {"agree": 3, "disagree": 0}, "mean_difference": -0.12, "mean_absolute_difference_as_percent_of_the_mean_size": 4.0, "mean_absolute_difference_in_changes_between_members_as_percent_of_their_mean_size": 10.9}, "B2GP-PLYP-D3(BJ) against ωB97M-V": {"on_each_member's_sign": {"agree": 3, "disagree": 0}, "on_each_pair's_order": {"agree": 3, "disagree": 0}, "mean_difference": -0.00667, "mean_absolute_difference_as_percent_of_the_mean_size": 1.3, "mean_absolute_difference_in_changes_between_members_as_percent_of_their_mean_size": 8.6}, "CCSD(T) against ωB97M-V": {"on_each_member's_sign": {"agree": 3, "disagree": 0}, "on_each_pair's_order": {"agree": 3, "disagree": 0}, "mean_difference": -0.05, "mean_absolute_difference_as_percent_of_the_mean_size": 1.7, "mean_absolute_difference_in_changes_between_members_as_percent_of_their_mean_size": 8.6}}}, {"quantity": "the threshold at 0 K of dissociative ionisation, in eV", "methods_and_checks": ["A threshold is the least energy that an electron has to bring for the parts at rest, with no barrier or resonance calculated, and a negative one means that the step gives out energy. Single points in PySCF, in a triple-zeta basis with diffuse functions (quadruple zeta for CCSD(T)), on ωB97X-D3(BJ) structures, with a shared spin–orbit shift and, unless the value is vertical, zero-point energy. A member may never have been made. Each ion has the lowest form that any start reached. Other isomers weren't searched for, and may lie lower. The check that follows covers only the members that are marked as within it. On 16 measured thresholds of dissociative ionisation (of halomethanes, three hydrides and three carbonyls), ωB97M-V is off by a mean of 0.25 eV (2.1%), which passes the limit of 3% that was set beforehand, as do its trends."], "members": [{"member": "e⁻ + SiH3(NH2) → SiH3⁺ + NH2 + 2 e⁻", "ωB97M-V": 12.37, "PBE0-D3(BJ)": 12.4, "r²SCAN-D4": 12.39, "B2GP-PLYP-D3(BJ)": 12.32, "CCSD(T)": 12.43}, {"member": "e⁻ + GeH3(NH2) → GeH3⁺ + NH2 + 2 e⁻", "ωB97M-V": 11.42, "PBE0-D3(BJ)": 11.44, "r²SCAN-D4": 11.46, "B2GP-PLYP-D3(BJ)": 11.44, "CCSD(T)": 11.54}, {"member": "e⁻ + SnH3(NH2) → SnH3⁺ + NH2 + 2 e⁻", "ωB97M-V": 10.68, "PBE0-D3(BJ)": 10.65, "r²SCAN-D4": 10.65, "B2GP-PLYP-D3(BJ)": 10.67, "CCSD(T)": 10.77}], "agreement": {"margin": 0.05, "all methods": {"on_each_member's_sign": {"agree": 3, "disagree": 0}, "on_each_pair's_order": {"agree": 3, "disagree": 0}}, "PBE0-D3(BJ) against ωB97M-V": {"on_each_member's_sign": {"agree": 3, "disagree": 0}, "on_each_pair's_order": {"agree": 3, "disagree": 0}, "mean_difference": 0.00667, "mean_absolute_difference_as_percent_of_the_mean_size": 0.2, "mean_absolute_difference_in_changes_between_members_as_percent_of_their_mean_size": 3.6}, "r²SCAN-D4 against ωB97M-V": {"on_each_member's_sign": {"agree": 3, "disagree": 0}, "on_each_pair's_order": {"agree": 3, "disagree": 0}, "mean_difference": 0.01, "mean_absolute_difference_as_percent_of_the_mean_size": 0.3, "mean_absolute_difference_in_changes_between_members_as_percent_of_their_mean_size": 4.1}, "B2GP-PLYP-D3(BJ) against ωB97M-V": {"on_each_member's_sign": {"agree": 3, "disagree": 0}, "on_each_pair's_order": {"agree": 3, "disagree": 0}, "mean_difference": -0.0133, "mean_absolute_difference_as_percent_of_the_mean_size": 0.2, "mean_absolute_difference_in_changes_between_members_as_percent_of_their_mean_size": 4.1}, "CCSD(T) against ωB97M-V": {"on_each_member's_sign": {"agree": 3, "disagree": 0}, "on_each_pair's_order": {"agree": 3, "disagree": 0}, "mean_difference": 0.09, "mean_absolute_difference_as_percent_of_the_mean_size": 0.8, "mean_absolute_difference_in_changes_between_members_as_percent_of_their_mean_size": 3.6}}}, {"quantity": "the threshold at 0 K of dissociative attachment, with the electron on what remains, in eV", "methods_and_checks": ["A threshold is the least energy that an electron has to bring for the parts at rest, with no barrier or resonance calculated, and a negative one means that the step gives out energy. Single points in PySCF, in a triple-zeta basis with diffuse functions (quadruple zeta for CCSD(T)), on ωB97X-D3(BJ) structures, with a shared spin–orbit shift and, unless the value is vertical, zero-point energy. A member may never have been made. Each ion has the lowest form that any start reached. Other isomers weren't searched for, and may lie lower. Thresholds of attachment aren't checked against measurements."], "members": [{"member": "e⁻ + SiH3(NH2) → SiH3⁻ + NH2", "ωB97M-V": 2.95, "PBE0-D3(BJ)": 2.86, "r²SCAN-D4": 2.78, "B2GP-PLYP-D3(BJ)": 3.06, "CCSD(T)": 2.96}, {"member": "e⁻ + GeH3(NH2) → GeH3⁻ + NH2", "ωB97M-V": 1.89, "PBE0-D3(BJ)": 1.86, "r²SCAN-D4": 1.73, "B2GP-PLYP-D3(BJ)": 2.01, "CCSD(T)": 1.95}, {"member": "e⁻ + SnH3(NH2) → SnH3⁻ + NH2", "ωB97M-V": 1.26, "PBE0-D3(BJ)": 1.19, "r²SCAN-D4": 1.06, "B2GP-PLYP-D3(BJ)": 1.29, "CCSD(T)": 1.27}], "agreement": {"margin": 0.05, "all methods": {"on_each_member's_sign": {"agree": 3, "disagree": 0}, "on_each_pair's_order": {"agree": 3, "disagree": 0}}, "PBE0-D3(BJ) against ωB97M-V": {"on_each_member's_sign": {"agree": 3, "disagree": 0}, "on_each_pair's_order": {"agree": 3, "disagree": 0}, "mean_difference": -0.0633, "mean_absolute_difference_as_percent_of_the_mean_size": 3.1, "mean_absolute_difference_in_changes_between_members_as_percent_of_their_mean_size": 3.6}, "r²SCAN-D4 against ωB97M-V": {"on_each_member's_sign": {"agree": 3, "disagree": 0}, "on_each_pair's_order": {"agree": 3, "disagree": 0}, "mean_difference": -0.177, "mean_absolute_difference_as_percent_of_the_mean_size": 8.7, "mean_absolute_difference_in_changes_between_members_as_percent_of_their_mean_size": 2.4}, "B2GP-PLYP-D3(BJ) against ωB97M-V": {"on_each_member's_sign": {"agree": 3, "disagree": 0}, "on_each_pair's_order": {"agree": 3, "disagree": 0}, "mean_difference": 0.0867, "mean_absolute_difference_as_percent_of_the_mean_size": 4.3, "mean_absolute_difference_in_changes_between_members_as_percent_of_their_mean_size": 5.3}, "CCSD(T) against ωB97M-V": {"on_each_member's_sign": {"agree": 3, "disagree": 0}, "on_each_pair's_order": {"agree": 3, "disagree": 0}, "mean_difference": 0.0267, "mean_absolute_difference_as_percent_of_the_mean_size": 1.3, "mean_absolute_difference_in_changes_between_members_as_percent_of_their_mean_size": 3.0}}}]}